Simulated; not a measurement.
{"formula": "C3H9F6N3O2V2", "space_group": "P222_1", "property": "electric field gradients and quadrupole couplings", "method": {"name": "r²SCAN+U+rVV10 (U = 1 eV on V)", "program": "dft", "known_error": "In our tests on 74 crystals, none a known magnet or with a U, 83 quadrupole couplings lay typically 10% from the measured ones, but small ones can be far off, and in four salts with nearly degenerate d orbitals Fe's Mössbauer splittings were mostly 1.6 to 3 times too large."}, "notes": ["The gradients are for atoms at rest. Vzz is the tensor's principal value of largest size. A coupling is the size of eQVzz/h, for the isotope's tabulated quadrupole moment Q (Stone, IAEA, INDC(NDS)-0833, 2021). A site's number counts its element's sites in the structure's order.", "The gradients are those of the magnetic state, whose order, uneven filling of the orbitals or slight distortion can give a site a gradient or an asymmetry that the structure's symmetry forbids. Where it makes a site's atoms differ, the largest is given. An NQR line leaves out the hyperfine field of that order, which would split it.", "Our tests had no ²H, and no ¹⁴N in a molecule. Where water or a CH₃, NH₃ or NH₄ group turns, a measured coupling is an average, and can be far smaller.", "The remaining notes are on the crystal's structure and ground state.", "r²SCAN+U+rVV10 can choose the wrong magnetic order, or give one to a crystal that really has none.", "A U can give moments to a compound with one d electron that really has none, as it does the metal SrVO₃, and VO₂, whose ions really pair."], "caution": "Some of these results are doubtful; see the notes after them.", "structure": {"cell": {"a": 3.84, "b": 6.513, "c": 19.643}, "sites": [["V", "4e", 0.4289, 0.4347, 0.0821], ["C", "2c", 0, 0.1993, 0.25], ["C", "4e", 0.1011, 0.1239, 0.7216], ["O", "4e", 0.4337, 0.4825, 0.8417], ["N", "2a", 0.939, 0, 0], ["N", "4e", 0.1598, 0.0782, 0.2948], ["H", "2c", 0, 0.3645, 0.25], ["H", "4e", 0.096, 0.0424, 0.04], ["H", "4e", 0.2133, 0.2481, 0.6927], ["H", "4e", 0.2162, 0.1218, 0.5132], ["H", "4e", 0.3097, 0.1242, 0.3353], ["F", "4e", 0.0701, 0.4121, 0.4331], ["F", "4e", 0.4286, 0.144, 0.096], ["F", "4e", 0.435, 0.3219, 0.9744]], "relaxed_in": "r²SCAN+U+rVV10 (U = 1 eV on V)", "starting_structure": "a measured one from the Crystallography Open Database"}, "values": {"sites": {"V": {"Vzz_1e21_V_per_m2": -3.7, "asymmetry": 0.92, "Vzz_axis": "at 85° to its shortest bond (to O)", "isotope": "51V", "quadrupole_coupling_size_MHz": 4.65, "highest_NQR_line_MHz": 0.905}, "C1": {"Vzz_1e21_V_per_m2": -2.1, "asymmetry": 0.04}, "C2": {"Vzz_1e21_V_per_m2": -2.8, "asymmetry": 0.28}, "O": {"Vzz_1e21_V_per_m2": -2.62, "asymmetry": 0.29, "isotope": "17O", "quadrupole_coupling_size_MHz": 1.62, "highest_NQR_line_MHz": 0.478}, "N1": {"Vzz_1e21_V_per_m2": 0.26, "asymmetry": 0.89, "isotope": "14N", "quadrupole_coupling_size_MHz": 0.127, "highest_NQR_line_MHz": 0.123}, "N2": {"Vzz_1e21_V_per_m2": -3.1, "asymmetry": 0.9, "isotope": "14N", "quadrupole_coupling_size_MHz": 1.53, "highest_NQR_line_MHz": 1.5}, "H1": {"Vzz_1e21_V_per_m2": 2.9, "asymmetry": 0.11, "isotope": "2H", "quadrupole_coupling_size_MHz": 0.2, "highest_NQR_line_MHz": 0.156}, "H2": {"Vzz_1e21_V_per_m2": 2.87, "asymmetry": 0.01, "isotope": "2H", "quadrupole_coupling_size_MHz": 0.198, "highest_NQR_line_MHz": 0.149}, "H3": {"Vzz_1e21_V_per_m2": 2.81, "asymmetry": 0.1, "isotope": "2H", "quadrupole_coupling_size_MHz": 0.194, "highest_NQR_line_MHz": 0.151}, "H4": {"Vzz_1e21_V_per_m2": 2.99, "asymmetry": 0.01, "isotope": "2H", "quadrupole_coupling_size_MHz": 0.206, "highest_NQR_line_MHz": 0.155}, "H5": {"Vzz_1e21_V_per_m2": 2.78, "asymmetry": 0.14, "isotope": "2H", "quadrupole_coupling_size_MHz": 0.192, "highest_NQR_line_MHz": 0.151}, "F1": {"Vzz_1e21_V_per_m2": 11.6, "asymmetry": 0.22}, "F2": {"Vzz_1e21_V_per_m2": 6.29, "asymmetry": 0.81}, "F3": {"Vzz_1e21_V_per_m2": 6.12, "asymmetry": 0.83}}}, "ground_state": {"method": "r²SCAN+U+rVV10", "program": "dft", "energy_above_hull_meV_per_atom": 105, "magnetic_order": "antiferromagnetic"}, "notes_on_the_results": {"notes": ["By Löwdin's projections, V's d orbitals hold 3.17 electrons, and dxy + dx²−y² − (dxz + dyz)/2 − dz² is −0.14, with z along the axis of Vzz. These counts move charge from anions to cations, so they compare only between sites with like neighbours, and to about 0.03 electron. A positive imbalance makes Vzz more positive, but uneven p orbitals, which aren't counted, often outweigh it.", "Where the asymmetry is near 1, Vzz's sign and axis say little.", "The remaining notes are on the crystal's structure and ground state.", "The electrons with a U may settle in several states, and this is the lowest that a search found in this cell."]}, "run_times": {"this_property": ["r²SCAN+U+rVV10 single point with electric field gradients (100 atoms, 42 k-points, spin-polarised): 3.9 min on 16 vCPUs (AMD EPYC).", "r²SCAN+U+rVV10 single point (100 atoms, 42 k-points, spin-polarised): 5.1 min on 16 vCPUs (AMD EPYC).", "Together these used 2.4 vCPU-hours."]}}